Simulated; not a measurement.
{"formula": "HoAsO4", "space_group": "I4_1/amd", "property": "point defect", "of": {"defect": "N on O's site"}, "method": {"name": "r²SCAN supercell at one k-point, searched from several starting structures in PBEsol, relaxed in VASP, given its energies by single points in our DFT code, corrected for its size, and set against HSE06's band edges", "program": "VASP 6.6.1 for the supercells' structures, with our DFT code for their energies, our DFT code for the band edges and the permittivity, and pydefect 0.10.1 for the correction", "known_error": "Twenty-four acceptors' levels were 0.26 eV from measured ones on average, and mostly too deep; formation energies were 0.5 eV off for Schottky and Frenkel pairs, nearly all in halides, and a like calculation of neutral oxygen vacancies was 0.8 eV off. All those tests but the oxygen vacancies' had VASP's energies for the supercells, and not our DFT code's. The cells weren't relaxed again in our DFT code, which would usually change the energies only slightly. A capture's relaxation and emission peak are more sensitive to that."}, "notes": ["Charges from +3 to −1 were calculated, in a supercell of 72 atoms whose images lie 9.9 Å apart. There, at one mean-value k-point, away from Γ, VASP relaxed 20 defect structures with PBEsol, and then, with r²SCAN, the best at each charge that the defect held. A relaxation stops, often at its first step in the second functional, once it is predicted to gain under 4 meV more in the first or 8 meV in the second, and that gain is counted. One that runs out of steps may have up to 50 meV left. The size correction (after Kumagai and Oba) uses a static permittivity of 8.8 to 10.1 by axis.", "Aligned by the mean electrostatic potential, HSE06's valence-band top lies 0.82 eV below r²SCAN's, and its conduction-band bottom 0.44 eV above r²SCAN's, whose gap is 4.81 eV with the supercell's settings. The 4f electrons of Ho are held in the core, so any band edge, level or trapping that they would bring is left out. Unless it is said below, a deep level stays put while those edges move, so its depth changes by that edge's shift.", "N₂ and O₂ are taken as no richer than at 1000 K and 1 bar, and all else is at 0 K.", "The remaining notes are on the crystal's structure and ground state.", "Ho is calculated as trivalent, with its 4f electrons held in the core, so their moment and levels are left out. Its PAW file is pslibrary's, regenerated with an added f projector that was set by agreement with VASP.", "The gap in r²SCAN is usually too narrow, but the 4f levels that are left out, above all Pr's and Tb's, can really lie inside a wide gap, and make the real one narrower still."], "caution": "Some of these results are doubtful; see the notes after them.", "structure": {"origin_choice": 2, "cell": {"a": 7.027, "c": 6.264}, "sites": [["Ho", "4a", 0, 0.75, 0.125], ["As", "4b", 0, 0.25, 0.375], ["O", "16h", 0, 0.068, 0.1995]], "relaxed_in": "r²SCAN", "starting_structure": "a calculated one from the Materials Project"}, "values": {"host_band_gap_eV": 6.07, "stable_charges": [3, 2, 1, 0, -1], "transition_levels": [{"charges": "+3/+2", "above_valence_band_eV": null, "below_conduction_band_eV": null}, {"charges": "+2/+1", "above_valence_band_eV": null, "below_conduction_band_eV": null}, {"charges": "+1/0", "above_valence_band_eV": 1.55, "below_conduction_band_eV": 4.52}, {"charges": "0/-1", "above_valence_band_eV": 2.94, "below_conduction_band_eV": 3.13}], "formation_energy_with_fermi_level_at_valence_band_top_eV": {"+3": null, "+2": null, "+1": null, "0": 3.62, "-1": 6.56}, "formation_energy_with_fermi_level_in_mid_gap_eV": 3.53, "growth_for_these_energies": {"favours_the_defect": "most", "chemical_potentials_from_elements_at_0_K_eV": {"N": -1.03, "O": -2.42}, "in_equilibrium_with": ["elemental As", "N₂ gas at 1000 K and 1 bar", "solid Ho₂O₃ from the Materials Project"]}, "unpaired_electrons": {"+3": null, "+2": null, "+1": null, "0": 1, "-1": 0}, "capture_of_a_carrier": {"charge_before": 0, "captures": "electron", "zero_phonon_line_eV": 3.13, "relaxation_energy_eV": null, "mean_phonon_energy_meV": null, "huang_rhys_factor": null, "classical_barrier_to_nonradiative_capture_eV": null, "emission_peak_if_radiative_eV": null, "emission_width_at_300_K_eV": null}}, "ground_state": {"method": "r²SCAN", "program": "our DFT code", "energy_above_hull_meV_per_atom": 0, "magnetic_order_without_4f_moments": "none"}, "notes_on_the_results": {"notes": ["The formation energies and levels are from single points in our DFT code with r²SCAN, at the same k-point, on the structures that VASP relaxed: the perfect cell's and the defect's at charges of +3, +2, +1, 0 and −1. The elements' energies are our DFT code's too, as the chemical potentials are. The structures, the spins, the orbitals that decide which states count and the relaxation that follows a capture are VASP's. So are r²SCAN's own gap and band edges above, and the energy by which the perfect crystal traps a carrier, which therefore compares only roughly with the energies here. Our DFT code holds the 4f electrons of Ho in the core too, with an f projector that was set by agreement with VASP.", "At a charge of −1, it has 1 As at 1.68 Å and 2 Ho at 2.19 to 2.31 Å, where O had 1 As at 1.69 Å and 2 Ho at 2.28 to 2.40 Å. At a charge of 0, with one unpaired electron and 78% of the atoms' spin on one N, it has 1 As at 1.76 Å and 2 Ho at 2.32 to 2.44 Å, where O had 1 As at 1.69 Å and 2 Ho at 2.28 to 2.40 Å. At a charge of +1, with two unpaired electrons and 75% of the atoms' spin on one N, it has 1 As at 1.84 Å and 1 Ho at 2.42 Å, where O had 1 As at 1.69 Å and 2 Ho at 2.28 to 2.40 Å (of which 1 Ho is now 2.78 Å away), and lies 0.3 Å off the site. At a charge of +2, with one unpaired electron and 76% of the atoms' spin on one N and one O, it has 1 O at 1.17 Å and 1 Ho at 2.39 Å, where O had 1 As at 1.69 Å and 2 Ho at 2.28 to 2.40 Å (of which 1 Ho is now 4.38 Å away and 1 As is now 2.35 Å away), and lies 1.9 Å off the site, and one As atom has moved 1.2 Å off its site. At a charge of +3, it has 1 O at 1.15 Å and 1 Ho at 2.37 Å, where O had 1 As at 1.69 Å and 2 Ho at 2.28 to 2.40 Å (of which 1 Ho is now 4.19 Å away and 1 As is now 2.29 Å away), and lies 1.7 Å off the site, and one As atom has moved 1.2 Å off its site.", "At a charge of 0 the defect can capture an electron from the conduction-band bottom, which frees 3.13 eV. The energy that the atoms then give to phonons is too sensitive to the small forces that were left on the initial structure, so it isn't given, and nor is what follows from it. Any error in HSE06's gap passes into these energies. The electron is taken from its band's edge, though by this method it first traps itself in this crystal, by 0.77 eV, which would lower the zero-phonon line by as much.", "The spin isn't settled, since with no unpaired electrons the charge of +1 lies only about 0.08 eV higher than with two.", "The size correction reaches 1.7 eV, so the energy at a charge of +3 is less sure. The level (+3/+2) lies inside r²SCAN's own valence band, and would leave the gap if it moved with that edge to HSE06's. By this method, the last hole at a charge of +3 is bound hardly more deeply, if at all, than one that traps itself in the perfect crystal, which gains 0.62 eV with its self-interaction avoided. So it may belong or pass to the host, and that charge may not be stable. Each charge's spin was chosen at a k-point that splits degenerate levels, and in PBEsol unless another came close there, so a higher one may be the true one. Only the nearest neighbours are listed, so longer bonds may be left out. HSE06 often makes so wide a gap too narrow, by a few tenths of an eV or, in the widest, by over 2 eV, so levels may lie further from one edge or both than is given, and one just inside the true gap may be missed. The edges' error also passes into the formation energies of charged states, and of those with a shallow or localised carrier.", "With two or more holes, this defect may have a lower structure than the search found, since the atoms around it can then bond or move in more ways than were tried. So the values that this is likeliest to change aren't given, and the others are for the structures that were found.", "The remaining notes are on the crystal's structure and ground state.", "Only estimates put some other structures of this formula higher, so one may still be lower. They rest partly on a stored DFT result in our DFT code's r²SCAN+rVV10, shifted by a fit to the scale of our DFT code's r²SCAN, and partly on a structure that a learned potential relaxed, and DFT didn't."]}, "run_times": {"this_property": ["Our DFT code, r²SCAN single point (12 atoms, 4×4×4 k-mesh): 6 s on 4 vCPUs (AMD EPYC).", "Our DFT code, HSE06 single point with band energies (12 atoms, 32 k-points, bands at 2 k-points): 26 s on 16 vCPUs (AMD EPYC).", "Our DFT code, r²SCAN single point with band energies (12 atoms, 5×5×5 k-mesh, bands at 4 k-points): 6 s on 4 vCPUs (AMD EPYC).", "Our DFT code, r²SCAN DFPT Γ-point phonons, permittivity and Born charges with their ground state (12 atoms, 4×4×4 k-mesh, 4×4×4 k-mesh for the field's response in a reduced basis, 8×8×8 k-mesh for the sum of the electric susceptibility): 3.0 min on 16 vCPUs (AMD EPYC).", "pydefect, finite-size charge corrections, 24 runs: 2 to 3 s each on 4 vCPUs (AMD EPYC), summing to 53 s.", "Our DFT code, r²SCAN single point, 6 runs (72 atoms, 1 k-point): from 14 s (charged cell) to 27 s (spin-polarised, charged cell) on 16 vCPUs (Intel Xeon), summing to 2.1 min.", "Its runs, timed or not, include those on the perfect crystal, and any on an element, but not those behind its hull of competing phases."]}}